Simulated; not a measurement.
{"material": "amorphous SiO₂/largely crystalline HfO₂ with an oxide layer of 75% Sc and 25% Sm", "family": "dipole layers between amorphous silica and largely crystalline hafnia", "design": {"dopant": "Sm", "codopant": "Sc", "share": 75}, "added_cations_1e14_per_cm2": {"Sc": 5.44, "Sm": 1.81}, "method": "Learned potentials made this structure. NEP89 quenched the two films, and PET-MAD relaxed them, and then, with every mass set to 25 u, melted the middle of the stack at 5000 K, held it at 3200 K for 4.5 ps, cooled it to 1400 K in 9 ps and then to 100 K, and relaxed it. r²SCAN in our DFT code at 500 eV (PAW, Γ point, dipole correction) then relaxed it for up to 12 steps, towards 0.12 eV/Å. Atoms tagged 0 stayed where the potentials put them, and those tagged 2 moved as one body. The undoped stacks' and crystalline oxides' values were calculated beforehand in our DFT code, with the same PAW files. A threshold shift is the vacuum step of a blank, which is the same stack with a layer of HfO₂, less this stack's. The learned potential is poor for open 4f shells, so it melted Y in place of Sm, and only the DFT relaxation tells the two apart. There Sm is trivalent, with its 4f electrons held in the core, so their levels are left out of the gap.", "check_against_measurements": "This method missed its check: for six elements, differences between mean shifts were 0.32 V off, where 0.25 was allowed and predicting no change gives 0.44. That supports a large change's direction, and not its size. The other quantities are unchecked. Measured with Sc alone, in other stacks: −0.05 V for a whole film of its oxide, with fixed charge taken out (Adachi et al., ECS Transactions 11(4), 157, 2007). No measured shift was compared for Sm.", "limits": "There is no silicon channel, gate metal or fixed charge, and the layer was put at the interface by hand. The potentials have no explicit long-range electrostatics. PET-MAD's energies favour large dipoles more than r²SCAN's do, so it probably exaggerates differences between layers. The slab's free faces can set its gap. The melt's height is fixed by an assumed volume for each oxide, which the added thickness mostly repeats.", "note": "This is one small glass. Its step scatters from glass to glass by 0.6 to 1.2 V, depending on the layer, so only the mean of many is a prediction. A state's shares are as our DFT code divides it among the atoms, and another division would give other shares.", "caution": "Some of these results are doubtful; see the notes after them.", "zero_of_the_shifts": "The blank only adds HfO₂ to HfO₂, which should shift nothing, yet its vacuum step lies 0.26 ± 0.05 V from that of the stack with no layer, for an unknown cause. So the zero of these shifts is unsure by about that much, and those from the blank were mostly more negative than the measured ones. This layer's mean shift is negative from the blank and positive from the stack with no layer, so the calculation doesn't show which way it moves a threshold.", "threshold_shift_of_all_cells_V": {"mean": -0.193, "standard_error": 0.064, "cells": 128, "mean_from_the_stack_with_no_layer": 0.072}, "r2SCAN": {"vacuum_step_hafnia_less_silica_eV": -0.17, "slab_gap_eV": 3.766, "highest_filled_state_shares": {"O": 0.95, "Si": 0.0, "Hf": 0.05, "Sm": 0.0, "Sc": 0.0}, "lowest_empty_state_shares": {"O": 0.23, "Si": 0.02, "Hf": 0.0, "Sm": 0.0, "Sc": 0.74}, "threshold_shift_V": -0.828, "largest_force_left_eV_per_angstrom": 0.102, "dopants": {"Sc": {"effective_coordination_number": 4.1, "oxygen_bond_angstrom": 2.034, "share_of_its_oxygens_on_Si": 0.42, "share_of_its_oxygens_on_Hf": 0.47}, "Sm": {"effective_coordination_number": 5.17, "oxygen_bond_angstrom": 2.339, "share_of_its_oxygens_on_Si": 0.36, "share_of_its_oxygens_on_Hf": 0.55}}, "Si_O_Si_bridges": 43, "oxygens_on_one_Si": 10, "O_O_bonds": 0}, "structure_from_the_learned_potentials": {"cell_angstrom": [10.5, 10.5, 29.0], "elements": "O O Si Si Si Si O Si O O O Si O O O O O O O O Si Si Si Si O O O O O O O Si O O O O O O Si O Si O O O Si Si Si Si O O Si Si Si O O O Si O O O O O O Si Si Si O O O O O O Hf O O O Hf O Hf O O Hf Hf O Hf O O O O Hf O Hf Hf O O O O O O O O O O O O O O O O Hf O O Hf Hf O Hf O O O O Hf Hf Hf O Hf Hf Hf Hf O O O O O O Hf O O O O Hf Hf O O Hf O Sm O O O Sc O O Sc Sm Sc O O Sc Sc Sc O O O O", "tags": "01000011111001110101001001000010001001101101101111101111101100010011000011211122222122212221112211222121211111121222211212121221121122211211212111111111111111111111", "positions_angstrom": [[1.488, 1.186, 6.992], [3.822, 1.367, 10.172], [5.208, 3.607, 6.336], [2.001, 6.512, 8.557], [0.108, 1.765, 7.687], [2.524, 10.424, 6.766], [8.772, 3.498, 11.736], [5.773, 1.938, 14.363], [2.442, 2.205, 12.314], [6.238, 8.824, 15.648], [4.729, 0.905, 14.994], [10.142, 4.735, 7.987], [2.964, 9.984, 8.285], [8.641, 8.055, 10.596], [4.816, 9.458, 10.108], [10.369, 1.317, 11.885], [0.076, 7.246, 5.193], [8.634, 9.985, 13.336], [6.92, 10.474, 6.205], [6.201, 9.123, 12.534], [5.449, 0.636, 6.539], [6.545, 5.991, 6.478], [5.469, 4.821, 13.942], [3.738, 6.014, 6.201], [5.057, 3.62, 7.953], [6.686, 3.796, 9.911], [7.717, 6.801, 5.722], [5.443, 2.107, 5.86], [2.614, 6.814, 5.369], [1.752, 9.341, 5.835], [2.03, 7.211, 10.016], [5.653, 4.68, 9.016], [9.348, 0.839, 7.178], [1.266, 7.563, 7.561], [7.626, 0.003, 10.896], [9.539, 5.99, 7.166], [3.376, 6.123, 7.786], [4.304, 7.537, 11.778], [8.106, 4.287, 10.488], [9.103, 8.836, 6.308], [4.77, 9.092, 11.686], [0.36, 1.821, 9.334], [10.342, 3.314, 7.206], [4.832, 3.288, 14.05], [4.158, 5.939, 11.45], [9.23, 7.217, 6.122], [3.003, 0.923, 11.528], [7.334, 10.398, 12.523], [4.565, 5.432, 9.969], [9.2, 4.342, 9.268], [0.358, 0.629, 10.501], [4.172, 0.146, 9.164], [1.452, 6.732, 11.484], [5.16, 5.145, 12.387], [7.816, 5.776, 11.038], [10.458, 6.045, 11.225], [8.974, 6.784, 11.511], [7.96, 9.428, 8.402], [1.801, 0.03, 10.865], [10.007, 9.98, 9.827], [6.523, 4.466, 5.91], [3.907, 4.44, 5.773], [3.986, 0.092, 6.019], [8.471, 9.502, 9.933], [1.427, 7.761, 5.944], [8.323, 10.082, 6.976], [3.849, 10.278, 12.353], [2.577, 5.547, 11.81], [5.176, 6.732, 6.011], [1.083, 5.178, 8.597], [6.45, 5.825, 8.129], [5.37, 0.556, 8.158], [7.361, 0.008, 19.223], [2.387, 4.238, 15.876], [7.539, 4.181, 21.985], [3.51, 8.677, 16.616], [9.911, 8.948, 17.006], [10.112, 1.995, 17.879], [7.539, 7.962, 23.364], [0.544, 6.715, 21.782], [4.039, 4.186, 21.994], [5.79, 5.297, 22.268], [4.037, 7.964, 23.37], [4.294, 8.337, 19.436], [5.789, 0.053, 22.276], [0.539, 4.186, 21.994], [9.289, 1.416, 23.757], [5.654, 0.402, 20.154], [2.288, 1.42, 23.764], [4.039, 2.716, 23.388], [5.789, 1.418, 23.754], [0.646, 6.137, 19.525], [7.799, 6.776, 19.594], [2.035, 2.31, 18.837], [2.289, 9.113, 23.801], [2.289, 3.865, 23.807], [7.287, 8.594, 19.168], [0.822, 9.832, 18.188], [9.285, 3.861, 23.806], [0.542, 9.44, 21.984], [4.031, 1.467, 21.801], [5.974, 5.663, 19.995], [2.288, 6.67, 23.748], [9.107, 1.712, 14.884], [7.538, 1.463, 21.799], [9.302, 5.558, 20.201], [9.223, 0.274, 20.102], [3.87, 0.366, 17.999], [7.081, 4.971, 14.112], [6.067, 4.38, 18.346], [8.715, 10.371, 17.391], [4.027, 6.716, 21.784], [2.806, 9.186, 18.442], [0.541, 7.963, 23.369], [5.791, 9.109, 23.796], [2.289, 0.059, 22.282], [7.539, 9.436, 21.978], [7.624, 5.782, 17.849], [4.813, 3.192, 19.221], [4.037, 9.44, 21.984], [5.06, 10.108, 16.434], [0.539, 2.716, 23.389], [3.921, 1.529, 19.636], [9.29, 6.666, 23.736], [0.522, 0.988, 19.42], [9.289, 5.296, 22.268], [2.289, 5.303, 22.273], [3.963, 6.462, 19.593], [1.329, 1.77, 15.293], [5.792, 3.862, 23.807], [7.485, 3.043, 18.159], [2.322, 0.08, 20.145], [5.787, 6.669, 23.735], [0.541, 1.468, 21.802], [7.539, 2.714, 23.385], [2.357, 5.334, 20.209], [2.15, 7.185, 18.506], [9.288, 9.106, 23.794], [0.321, 3.713, 13.499], [8.264, 1.856, 16.804], [9.29, 0.053, 22.277], [0.444, 4.882, 18.007], [7.537, 6.709, 21.78], [9.523, 5.789, 16.817], [6.878, 2.565, 15.351], [3.026, 6.337, 16.256], [8.812, 7.46, 15.762], [8.881, 7.079, 13.084], [0.725, 6.705, 15.838], [1.195, 3.054, 17.124], [6.544, 1.257, 13.058], [9.228, 4.074, 15.946], [0.31, 3.322, 11.686], [7.002, 7.385, 14.428], [2.238, 3.082, 14.274], [4.831, 6.003, 14.842], [1.259, 7.742, 12.693], [8.67, 3.548, 14.132], [10.39, 0.625, 14.063], [10.476, 7.698, 14.265], [0.174, 9.461, 15.201], [6.493, 0.672, 17.473], [4.473, 5.632, 17.796], [9.756, 7.36, 18.409]]}, "structure_after_r2SCAN": {"cell_angstrom": [10.5, 10.5, 29.0], "elements": "O O Si Si Si Si O Si O O O Si O O O O O O O O Si Si Si Si O O O O O O O Si O O O O O O Si O Si O O O Si Si Si Si O O Si Si Si O O O Si O O O O O O Si Si Si O O O O O O Hf O O O Hf O Hf O O Hf Hf O Hf O O O O Hf O Hf Hf O O O O O O O O O O O O O O O O Hf O O Hf Hf O Hf O O O O Hf Hf Hf O Hf Hf Hf Hf O O O O O O Hf O O O O Hf Hf O O Hf O Sm O O O Sc O O Sc Sm Sc O O Sc Sc Sc O O O O", "tags": "01000011111001110101001001000010001001101101101111101111101100010011000011211122222122212221112211222121211111121222211212121221121122211211212111111111111111111111", "positions_angstrom": [[1.488, 1.186, 6.992], [3.832, 1.375, 10.154], [5.208, 3.607, 6.336], [2.001, 6.512, 8.557], [0.108, 1.765, 7.687], [2.524, 10.424, 6.766], [8.794, 3.432, 11.681], [5.801, 1.911, 14.288], [2.41, 2.22, 12.22], [6.311, 8.827, 15.661], [4.729, 0.881, 14.873], [10.142, 4.735, 7.987], [2.964, 9.984, 8.285], [8.692, 8.001, 10.538], [4.813, 9.452, 10.09], [10.37, 1.253, 11.88], [0.076, 7.246, 5.193], [8.614, 9.839, 13.324], [6.92, 10.474, 6.205], [6.185, 9.123, 12.493], [5.449, 0.636, 6.539], [6.545, 5.991, 6.478], [5.552, 4.763, 13.829], [3.738, 6.014, 6.201], [5.057, 3.62, 7.953], [6.676, 3.78, 9.904], [7.717, 6.801, 5.722], [5.443, 2.107, 5.86], [2.614, 6.814, 5.369], [1.752, 9.341, 5.835], [2.064, 7.21, 10.005], [5.653, 4.68, 9.016], [9.348, 0.839, 7.178], [1.266, 7.563, 7.561], [7.67, -0.036, 10.878], [9.539, 5.99, 7.166], [3.376, 6.123, 7.786], [4.288, 7.544, 11.764], [8.111, 4.245, 10.468], [9.103, 8.836, 6.308], [4.753, 9.095, 11.665], [0.349, 1.81, 9.336], [10.342, 3.314, 7.206], [4.889, 3.246, 13.889], [4.178, 5.949, 11.422], [9.23, 7.217, 6.122], [2.995, 0.921, 11.49], [7.36, 10.354, 12.497], [4.555, 5.445, 9.933], [9.193, 4.319, 9.241], [0.36, 0.596, 10.488], [4.172, 0.146, 9.164], [1.482, 6.709, 11.461], [5.238, 5.169, 12.297], [7.852, 5.74, 11.0], [10.51, 5.994, 11.161], [9.03, 6.729, 11.451], [7.96, 9.428, 8.402], [1.815, 0.014, 10.818], [10.037, 9.943, 9.789], [6.523, 4.466, 5.91], [3.907, 4.44, 5.773], [3.986, 0.092, 6.019], [8.505, 9.461, 9.916], [1.427, 7.761, 5.944], [8.323, 10.082, 6.976], [3.837, 10.284, 12.326], [2.613, 5.537, 11.797], [5.176, 6.732, 6.011], [1.083, 5.178, 8.597], [6.45, 5.825, 8.129], [5.37, 0.556, 8.158], [7.393, -0.074, 19.122], [2.461, 4.069, 15.816], [7.567, 4.027, 21.846], [3.531, 8.642, 16.476], [9.85, 8.888, 16.968], [10.17, 1.902, 17.78], [7.568, 7.808, 23.224], [0.572, 6.562, 21.643], [4.067, 4.033, 21.855], [5.818, 5.144, 22.129], [4.066, 7.811, 23.23], [4.312, 8.223, 19.293], [5.818, -0.1, 22.137], [0.567, 4.032, 21.855], [9.317, 1.262, 23.617], [5.661, 0.248, 20.024], [2.316, 1.267, 23.625], [4.067, 2.563, 23.248], [5.818, 1.264, 23.615], [0.674, 6.025, 19.416], [7.823, 6.66, 19.47], [2.071, 2.216, 18.787], [2.318, 8.96, 23.661], [2.317, 3.712, 23.668], [7.392, 8.502, 19.032], [0.831, 9.727, 18.076], [9.314, 3.708, 23.666], [0.57, 9.286, 21.845], [4.06, 1.314, 21.662], [6.004, 5.538, 19.863], [2.316, 6.517, 23.608], [9.084, 1.639, 14.768], [7.566, 1.31, 21.66], [9.326, 5.43, 20.06], [9.27, 0.135, 19.984], [3.862, 0.292, 17.882], [7.158, 4.867, 13.978], [6.098, 4.271, 18.214], [8.718, 10.355, 17.311], [4.055, 6.562, 21.644], [2.82, 9.089, 18.316], [0.569, 7.81, 23.23], [5.819, 8.955, 23.656], [2.317, -0.095, 22.142], [7.567, 9.282, 21.838], [7.644, 5.687, 17.717], [4.87, 3.065, 19.096], [4.066, 9.287, 21.845], [5.057, 10.104, 16.34], [0.567, 2.562, 23.249], [3.958, 1.424, 19.537], [9.318, 6.512, 23.597], [0.55, 0.872, 19.327], [9.317, 5.143, 22.129], [2.317, 5.15, 22.134], [3.993, 6.352, 19.47], [1.316, 1.651, 15.173], [5.82, 3.709, 23.667], [7.556, 2.954, 18.134], [2.352, -0.059, 20.015], [5.816, 6.515, 23.595], [0.569, 1.314, 21.662], [7.567, 2.56, 23.245], [2.385, 5.217, 20.068], [2.17, 7.087, 18.374], [9.316, 8.953, 23.655], [0.346, 3.694, 13.437], [8.294, 1.823, 16.728], [9.319, -0.101, 22.138], [0.483, 4.774, 17.889], [7.566, 6.556, 21.641], [9.554, 5.687, 16.714], [6.857, 2.536, 15.323], [3.047, 6.279, 16.13], [8.859, 7.394, 15.699], [8.956, 6.999, 13.018], [0.73, 6.477, 15.643], [1.251, 2.962, 17.094], [6.613, 1.232, 13.008], [9.213, 3.96, 15.881], [0.339, 3.271, 11.64], [7.001, 7.388, 14.32], [2.236, 2.989, 14.215], [4.925, 5.935, 14.742], [1.278, 7.737, 12.642], [8.714, 3.475, 14.043], [10.407, 0.527, 14.049], [10.492, 7.636, 14.226], [0.188, 9.372, 15.198], [6.494, 0.63, 17.385], [4.506, 5.512, 17.687], [9.801, 7.242, 18.3]]}, "notes_on_the_results": {"known_limit": "Where our DFT code holds a lanthanide's 4f shell in the core, it uses pslibrary's PAW files with an added f projector. That projector was set by agreement with VASP, so a repeat in VASP isn't wholly independent. "}, "run_times": ["melt and quench of 2 cells with the learned potential PET-MAD, 64 runs (164 atoms): 2,531 to 5,647 s each on 4 vCPUs (AMD EPYC, Intel Xeon).", "r²SCAN relaxation in our DFT code, 128 runs (164 atoms): 131 to 772 s each on 16 vCPUs (AMD EPYC, Intel Xeon).", "HSE06 single point in our DFT code, 4 runs (164 atoms): 539 to 1,003 s each on 16 vCPUs (AMD EPYC, Intel Xeon)."]}